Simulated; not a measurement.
{"formula": "V2O5", "space_group": "C2/m", "property": "point defect", "of": {"defect": "Si on V's site"}, "method": {"name": "DD-RSH-CAM supercell at one k-point, with the atoms held where r²SCAN+rVV10 left them after a search in PBEsol, and corrected for its size", "program": "VASP 6.6.1, with our DFT code for the band gap and the permittivities, and pydefect 0.10.1 for the correction", "known_error": "Four deep acceptors' levels were 0.4 to 1.2 eV deeper than measured."}, "notes": ["Charges from +3 to −1 were calculated, in a supercell of 70 atoms whose images lie 10.4 Å apart. There, at one mean-value k-point, away from Γ, VASP relaxed 17 defect structures with PBEsol, and then, with r²SCAN+rVV10, the best at each charge that the defect held. A relaxation stops, often at its first step in the second functional, once it is predicted to gain under 4 meV more in the first or 8 meV in the second, and that gain is counted. One that runs out of steps may have up to 50 meV left. The size correction (after Kumagai and Oba) uses a static permittivity of 5 to 25 by axis.", "The remaining notes are on the crystal's structure and ground state.", "The gap in r²SCAN+rVV10 is typically 20 to 30% too narrow, by our tests."], "caution": "Some of these results are doubtful; see the notes after them.", "structure": {"cell": {"a": 11.509, "b": 3.539, "c": 4.241, "beta": 90.38}, "sites": [["V", "4i", 0.1483, 0, 0.1091], ["O", "2a", 0, 0, 0], ["O", "4i", 0.1467, 0, 0.4811], ["O", "4i", 0.3186, 0, 0.9988]], "relaxed_in": "r²SCAN+rVV10", "starting_structure": "a calculated one from the Materials Project"}, "values": {"stable_charges": null, "transition_levels": null}, "ground_state": {"method": "r²SCAN+rVV10", "program": "our DFT code", "energy_above_hull_meV_per_atom": 15, "magnetic_order": "none"}, "notes_on_the_results": {"notes": ["VASP then ran DD-RSH-CAM on five of the defect's structures and on the perfect cell, with the atoms held. Those are the states that were stable in r²SCAN or might become so, and the hybrid hasn't tested any other charge. The valence-band top is the perfect cell's highest level, moved by r²SCAN's step from its k-point to the true top, and the gap of 4.3 eV is DD-RSH-CAM's by our DFT code. DD-RSH-CAM's share of exact exchange falls from 100% at short range to 19% at long range, which is the inverse of the crystal's electronic permittivity, and is half way between at 0.4 Å. Where a band edge is made of d levels whose shell isn't full, DD-RSH-CAM's gap can be far too wide: by 1 to 3 eV in the monoxides from MnO to NiO (Liu et al., 2020, J. Phys.: Condens. Matter 32, 015502). In our tests it is 0.7 eV too wide in TiO₂, whose shell is empty, and in LiCoO₂, whose cobalt has no moment, it is 6.5 eV where HSE06 gives 4.2.", "Its levels in DD-RSH-CAM aren't settled, since not every run finished soundly.", "Counting from the valence-band top, the study from r²SCAN+rVV10's energies, in HSE06's gap of 3.1 eV, has (+2/+1) at 1.12 eV; (+1/0) at 1.53 eV; (0/−1) at 1.80 eV. That puts (+2/+1) 2.01 eV, (+1/0) 1.61 eV and (0/−1) 1.33 eV below HSE06's conduction-band bottom.", "These further numbers aren't settled. By DD-RSH-CAM's own states, at +2, +1, 0 and −1, (+2/+1) lies 2.11 eV above the valence-band top, (+1/0) lies 2.15 eV below the conduction-band bottom and (0/−1) lies 1.28 eV below the conduction-band bottom.", "The remaining notes are on the crystal's structure and ground state.", "The crystal's relaxation began in space group P-1 with 14 atoms in the primitive cell, and ended within 0.03 Å of the higher symmetry of space group C2/m.", "The crystal lies 15 meV per atom above another structure of this formula, one from our own calculations in space group P4/n."]}, "run_times": {"this_property": ["Our DFT code, r²SCAN DFPT permittivity and Born charges with their ground state (7 atoms, 200 k-points, further k-points of its own for the field's response): 8 s on 16 vCPUs (AMD EPYC).", "Our DFT code, RPA@r²SCAN dielectric matrix at one q-point with its ground state (7 atoms, 6 k-points, 775 empty bands, 150 eV screening cutoff): 9 s on 4 vCPUs (AMD EPYC).", "Our DFT code, DD-RSH-CAM single point (7 atoms, 120 k-points): 36 s on 16 vCPUs (AMD EPYC).", "Our DFT code, DD-RSH-CAM's screened stand-in single point with band energies (7 atoms, 120 k-points, bands at 3 k-points): 41 s on 16 vCPUs (AMD EPYC).", "Our DFT code, r²SCAN single point, 2 runs (7 atoms): 4 s (120 k-points) and 8 s (480 k-points) on 4 vCPUs (AMD EPYC).", "Our DFT code, r²SCAN single point with band energies, 3 runs (7 atoms): from 4 s (192 k-points, bands at 4 k-points) to 7 s (120 k-points, bands at 165 k-points) on 4 vCPUs, summing to 16 s.", "Our DFT code, HSE06 single point with band energies (7 atoms, 120 k-points, bands at 3 k-points): 30 s on 16 vCPUs (AMD EPYC).", "Our DFT code, r²SCAN DFPT Γ-point phonons, permittivity and Born charges with their ground state (7 atoms, 200 k-points, further k-points of its own for the field's response): 40 s on 4 vCPUs (Intel Xeon 6975P-C).", "pydefect, finite-size charge corrections, 21 runs: 2 to 3 s each on 4 vCPUs, summing to 44 s.", "Its runs, timed or not, include those on the perfect crystal, and the semilocal search for the defect's structures."]}}